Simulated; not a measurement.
{"formula": "Cu2InAlTe4", "space_group": "I-4", "property": "point defect", "of": {"defect": "Al vacancy"}, "method": {"name": "HSE06 supercell at one k-point, with the atoms held where r²SCAN+rVV10 left them after a search in PBEsol, and corrected for its size", "program": "VASP 6.6.1, with our DFT code for the band gap and the permittivities, and pydefect 0.10.1 for the correction", "known_error": "This sort of defect wasn't checked systematically, but donors' levels deeper than 0.1 eV were 0.3 eV from measured ones on average, and anion vacancies' 0.5 eV."}, "notes": ["Charges from +1 to −3 were calculated, in a supercell of 48 atoms whose images lie 11.4 Å apart. There, at one mean-value k-point, away from Γ, VASP relaxed 26 defect structures with PBEsol, and then, with r²SCAN+rVV10, the best at each charge that the defect held. A relaxation stops, often at its first step in the second functional, once it is predicted to gain under 4 meV more in the first or 8 meV in the second, and that gain is counted. One that runs out of steps may have up to 50 meV left. The size correction (after Kumagai and Oba) uses a static permittivity of 11.6 to 11.9 by axis.", "At a charge of −1 or above, the vacancy's holes can bond the anions around it in many ways. So further starting structures brought those anions together, or moved one towards the empty site. The most promising new structures, if any, were also relaxed in r²SCAN+rVV10, and count where it finds them clearly lower. A still lower one isn't ruled out.", "The remaining notes are on the crystal's structure and ground state.", "r²SCAN+rVV10 puts Cu's and Ag's filled d levels too high, so such a compound's gap is typically 0.6 to 1.1 eV too narrow, and can close.", "With spin–orbit coupling a gap in r²SCAN+rVV10 is usually too narrow, so it needn't be nearer the real one than the gap without."], "caution": "Some of these results are doubtful; see the notes after them.", "structure": {"cell": {"a": 6.106, "c": 12.182}, "sites": [["Cu", "2a", 0, 0, 0], ["Cu", "2c", 0, 0.5, 0.25], ["In", "2b", 0, 0, 0.5], ["Al", "2d", 0, 0.5, 0.75], ["Te", "8g", 0.2286, 0.2372, 0.1303]], "relaxed_in": "r²SCAN+rVV10", "starting_structure": "a calculated one, made by putting other elements into a structure from the Materials Project or the Crystallography Open Database and relaxing it with the learned potential PET-OMat"}, "values": {"host_band_gap_eV": 1.55, "stable_charges": [0, -1, -2, -3], "transition_levels": [{"charges": "0/-1", "above_valence_band_eV": null, "below_conduction_band_eV": null}, {"charges": "-1/-2", "above_valence_band_eV": null, "below_conduction_band_eV": null}, {"charges": "-2/-3", "above_valence_band_eV": null, "below_conduction_band_eV": null}]}, "ground_state": {"method": "r²SCAN+rVV10", "program": "our DFT code", "energy_above_hull_meV_per_atom": 2, "magnetic_order": "none"}, "notes_on_the_results": {"notes": ["VASP then ran HSE06 on five of the defect's structures and on the perfect cell, with the atoms held. Those are the states that were stable in r²SCAN or might become so, and the hybrid hasn't tested any other charge. The valence-band top is the perfect cell's highest level, moved by r²SCAN's step from its k-point to the true top, and the gap of 1.5 eV is HSE06's by our DFT code. These values leave out spin–orbit coupling, which narrows the ground state's gap by 0.18 eV.", "A carrier is widely spread in the hybrid. In so small a cell its exchange with itself and the size correction then make its level too deep, so that isn't settled. In our tests such acceptors came out 0.15 to 0.35 eV deeper than measured.", "As the Fermi level rises through the gap, the defect's charge goes from 0 to −1, then −2, then −3. (0/−1) isn't settled, and came out 0.28 eV above the valence-band top and 1.27 eV below the conduction-band bottom. (−1/−2) isn't settled, and came out 0.54 eV above the valence-band top and 1.01 eV below the conduction-band bottom. (−2/−3) isn't settled, and came out 0.96 eV above the valence-band top and 0.59 eV below the conduction-band bottom. No positive state was found to be stable in the gap (though the crossing (+1/0) lies only 0.10 eV inside the valence band).", "Counting from the valence-band top, the study from r²SCAN+rVV10's energies, in the same gap, has (0/−1) at 0.10 eV; (−1/−2) at 0.42 eV; (−2/−3) at 0.78 eV.", "At a charge of −3, its 4 nearest Te (at first 2.64 Å away) move about 0.2 Å inwards. At a charge of −2, with one unpaired electron, its 4 nearest Te (at first 2.64 Å away) move about 0.2 Å inwards. At a charge of −1, its 4 nearest Te (at first 2.64 Å away) move about 0.15 Å inwards. At a charge of 0, with one unpaired electron, its 4 nearest Te (at first 2.64 Å away) move about 0.15 Å inwards.", "At a charge of 0, −1 and −2 a carrier has a wide orbital, which in so small a cell gains up to 0.10 eV too much by exchange with itself, so it may be bound that much less."]}, "run_times": {"this_property": ["Our DFT code, r²SCAN single point, 2 runs (8 atoms): 8 s (4×4×4 k-mesh) and 15 s (200 k-points) on 4 vCPUs (AMD EPYC).", "Our DFT code, r²SCAN single point with band energies, 3 runs (8 atoms): from 12 s (4×4×4 k-mesh, bands at 23 k-points) to 22 s (4×4×4 k-mesh, bands at 62 k-points) on 4 vCPUs (AMD EPYC), summing to 46 s.", "Our DFT code, HSE06 single point with band energies (8 atoms, 75 k-points, bands at 2 k-points): 67 s on 16 vCPUs (AMD EPYC).", "Our DFT code, r²SCAN DFPT Γ-point phonons, permittivity and Born charges with their ground state (8 atoms, 5×5×5 k-mesh, 7×7×7 k-mesh for the density and further k-points of its own for the field's response): 89 s on 16 vCPUs (AMD EPYC).", "pydefect, finite-size charge corrections, 30 runs: 2 to 3 s each on 4 vCPUs, summing to 62 s.", "Its runs, timed or not, include those on the perfect crystal, and the semilocal search for the defect's structures."]}}